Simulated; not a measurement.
{"formula": "SrCaMgSbP", "space_group": "Cmc2_1", "property": "band gap under pressure", "method": {"name": "r²SCAN+rVV10, from cells of slightly less and more volume with the shape and atoms relaxed, at 0 K", "program": "dft", "known_error": "In our tests of r²SCAN on nine mostly stiff crystals without moments, the gap's dE/d ln V was on average 1.0 eV from the measured one and its dE/dP 7 meV per GPa, though a soft crystal's error per GPa can be many times that."}, "notes": ["The slopes leave out spin–orbit coupling, which can change them.", "The remaining notes are on the crystal's structure and ground state.", "Without spin–orbit coupling, a narrow gap in r²SCAN+rVV10 of a compound of Sb, Te, Hg or Tl can be too wide as well as too narrow."], "structure": {"cell": {"a": 4.39, "b": 16.244, "c": 7.991}, "sites": [["Sr", "4a", 0, 0.0474, 0], ["Ca", "4a", 0, 0.2137, 0.3742], ["Mg", "4a", 0, 0.3971, 0.158], ["Sb", "4a", 0, 0.4307, 0.8022], ["P", "4a", 0, 0.1782, 0.7346]], "relaxed_in": "r²SCAN+rVV10", "starting_structure": "a calculated one from the Open Quantum Materials Database"}, "values": {"gap_slope_with_pressure_meV_per_GPa": -27.0, "gap_slope_with_log_volume_eV": 1.19, "least_direct_gap_slope_with_log_volume_eV": 1.04, "hydrostatic_bulk_modulus_GPa": 44.2}, "ground_state": {"method": "r²SCAN+rVV10", "program": "dft", "energy_above_hull_meV_per_atom": 61, "band_gap_eV": 1.14, "band_gap_with_spin_orbit_eV": 1.09, "magnetic_order": "none"}, "notes_on_the_results": {"notes": ["With 2% less and more volume (steps of 0.02 in ln V), and the shape and atoms relaxed, the pressure changes by +0.92 and −0.85 GPa, which is a bulk modulus of 44.2 GPa. Each 1% of volume changes a by 0.25%, b by 0.43% and c by 0.32%.", "The r²SCAN+rVV10 gap changes by −25 meV when squeezed and by +23 meV when stretched, so dE/d ln V is 1.19 eV and dE/dP is −27.0 meV per GPa.", "The least direct gap changes by −22 meV when squeezed and by +20 meV when stretched, so its dE/d ln V is 1.04 eV and its dE/dP is −23.5 meV per GPa."]}, "run_times": {"this_property": ["r²SCAN+rVV10 relaxation in a fixed cell, 6 runs (10 atoms, 160 k-points): from 12 s (1 step) to 36 s (4 steps) on 16 vCPUs (Intel Xeon), summing to 2.5 min.", "r²SCAN+rVV10 single point with band energies, 3 runs (10 atoms, bands at 26 k-points): from 26 s (45 k-points) to 27 s (40 k-points) on 4 vCPUs (Intel Xeon), summing to 80 s.", "Together these used 45 vCPU-minutes."]}}